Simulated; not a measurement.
{"formula": "NaSc(CN2)2", "space_group": "Pbcn", "property": "orbital make-up of the electronic states", "method": {"name": "r²SCAN, with Löwdin's projections of the states", "program": "our DFT code", "known_error": "In our tests on 61 crystals, our DFT code and VASP agreed within 0.05 eV on a centre and 1 point on a share nine times in ten, but another choice of orbitals often changes a share by 10 to 60% of itself, and typically moves a centre by 0.1 eV, or by 0.3 for an early metal's d and 0.7 for a metal's p."}, "notes": ["Our DFT code projects the states on free atoms' orbitals, made orthogonal by Löwdin's method, and our own script averages over energy, so counts and shares are approximate.", "A shell's centre is the mean energy of the middle 80% of its filled states, over all its element's atoms, and its marks are the means around their 10% and 90% points. Its count includes its share of the bonds, so a formally empty shell has one too.", "What a shell has below the lowest energy that is counted, as in the 2s bands of N, O and F, is left out, so its count can be short.", "Energies are from the valence-band top, and states are counted down to −12 eV. A shell may have gaps between its marks, so its centre is a mean and needn't be a level. Weight in a distant band can pull a mark far out, and the centre too.", "The shares of the highest filled and the lowest empty state are means over any states that are degenerate with them. Those within 0.3 eV can differ, since a flatter band nearby can outweigh that state.", "The rest of the states lies in shells that aren't named, such as most elements' outer s, or in no orbital, as between the atoms. Most metals' empty p shells aren't projected on, so their neighbours' counts and shares take in part of that weight.", "The d shell of Sc is wide enough to take in part of the neighbours' states, so its weight in the filled states can be too high.", "The remaining notes are on the crystal's structure and ground state.", "The gap in r²SCAN is typically 20 to 30% too narrow, by our tests."], "structure": {"cell": {"a": 9.663, "b": 7.094, "c": 5.919}, "sites": [["Na", "4c", 0, 0.1203, 0.25], ["Sc", "4c", 0, 0.6223, 0.25], ["C", "8d", 0.2446, 0.3716, 0.0903], ["N", "8d", 0.1194, 0.4016, 0.0657], ["N", "8d", 0.1328, 0.1566, 0.614]], "relaxed_in": "r²SCAN", "starting_structure": "a calculated one from the Open Quantum Materials Database"}, "values": {"filled_shells": {"Sc 3d": {"electrons_per_atom": 1.3, "centre_eV": -3.57, "lower_mark_eV": -6.2, "upper_mark_eV": -0.7}, "C 2p": {"electrons_per_atom": 1.9, "centre_eV": -4.67, "lower_mark_eV": -5.5, "upper_mark_eV": -4.0}, "N 2p": {"electrons_per_atom": 4.0, "centre_eV": -3.21, "lower_mark_eV": -6.0, "upper_mark_eV": -0.5}}, "shares_within_0.3_eV_of_the_valence_band_top_percent": {"N 2p": 95, "Sc 3d": 3, "C 2p": 1, "the rest": 2}, "shares_within_0.3_eV_of_the_conduction_band_bottom_percent": {"Sc 3d": 76, "C 2p": 15, "N 2p": 6, "the rest": 3}, "shares_of_the_highest_filled_state_percent": {"N 2p": 95, "Sc 3d": 3, "the rest": 2}, "shares_of_the_lowest_empty_state_percent": {"Sc 3d": 74, "C 2p": 17, "N 2p": 6, "the rest": 3}}, "ground_state": {"method": "r²SCAN", "program": "our DFT code", "energy_above_hull_meV_per_atom": 0, "magnetic_order": "none"}, "run_times": {"this_property": ["Our DFT code, r²SCAN single point with density of states (32 atoms, 60 k-points, 480-point k-mesh for the density of states): 67 s on 16 vCPUs (Intel Xeon)."]}}